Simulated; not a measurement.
{"formula": "Ti4Ru7Ge6", "space_group": "Im-3m", "property": "electric field gradients and quadrupole couplings", "method": {"name": "r²SCAN", "program": "dft", "known_error": "In our tests on 74 crystals, 83 quadrupole couplings of various elements lay typically 10% from the measured ones, and within 25% four times in five, though small ones can be far off."}, "notes": ["The gradients are for atoms at rest. Vzz is the tensor's principal value of largest size. A coupling is the size of eQVzz/h, for the isotope's tabulated quadrupole moment Q (Stone, IAEA, INDC(NDS)-0833, 2021). A site's number counts its element's sites in the structure's order."], "caution": "The crystal's structure or ground state is in some doubt; see the notes after the results.", "values": {"sites": {"Ti": {"Vzz_1e21_V_per_m2": 8.13, "asymmetry": 0.0, "Vzz_axis": "along ⟨111⟩", "isotope": "49Ti", "quadrupole_coupling_size_MHz": 48.5, "highest_NQR_line_MHz": 10.4}, "Ru1": {"Vzz_1e21_V_per_m2": 0.0}, "Ru2": {"Vzz_1e21_V_per_m2": 5.31, "asymmetry": 0.0, "isotope": "101Ru", "quadrupole_coupling_size_MHz": 59.1, "highest_NQR_line_MHz": 17.7}, "Ge": {"Vzz_1e21_V_per_m2": -3.32, "asymmetry": 0.0, "isotope": "73Ge", "quadrupole_coupling_size_MHz": 15.7, "highest_NQR_line_MHz": 2.62}}}, "structure": {"cell": {"a": 7.958}, "sites": [["Ti", "8c", 0.25, 0.25, 0.25], ["Ru", "2a", 0, 0, 0], ["Ru", "12d", 0.25, 0, 0.5], ["Ge", "12e", 0.3056, 0, 0]], "relaxed_in": "r²SCAN", "starting_structure": "a guess, made by putting other elements into a known structure and scaling its cell"}, "ground_state": {"method": "r²SCAN", "program": "dft", "energy_above_hull_meV_per_atom": 162, "magnetic_order": "none"}, "notes_on_the_results": {"notes": ["Among the atoms of Ti, Vzz lies along 4 different directions.", "At Ru2 and Ge, a coarser mesh of k-points may change the gradient by up to a quarter, or by 0.04 × 10²¹ V/m² where it is small.", "The remaining notes are on the crystal's structure and ground state.", "The ground state's bands, in r²SCAN, touch or overlap only slightly, and that functional can close a real gap."]}, "run_times": {"this_property": ["r²SCAN single point with electric field gradients, 2 runs (17 atoms): 30 s (7×7×7 k-mesh) and 46 s (9×9×9 k-mesh) on 4 vCPUs (Intel Xeon)."]}}